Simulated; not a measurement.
{"material": "amorphous Hf₅₆Ta₃₉Si₅ oxide", "family": "amorphous high-κ oxides", "design": {"base": "Hf", "second": "Si", "second_percent": 5, "third": "Ta", "third_percent": 39, "fourth": null, "fourth_percent": 0, "nitrogen": 0}, "nominal_atomic_percent": {"Hf": 17.53, "O": 68.7, "Si": 1.56, "Ta": 12.21}, "method": "One cell of this glass, which learned potentials quenched from the melt and DFT then relaxed. One cell's values scatter about the glass's. Springs kept the hot anions from pairing. So fast a quench leaves more disorder than a real glass has, and the composition may really crystallise or unmix. VASP then calculated the cells in r²SCAN+rVV10 at one k-point, without spin. A cell counts as relaxed if no force is over 0.15 eV/Å. A learned potential proposes how the ions follow a strain or a field, and directions in which it slides are pinned. That can leave one cell's modulus a fifth too high. The moduli are Voigt's averages, an upper bound. Neighbours are counted within 1.32 times the cation's usual distance to its three nearest anions, and their means are over the cations. The mean bond length averages each kind of bond's median. The formation energy is from the elements' crystals and molecules, whose runs had their own cutoff and k-meshes, with no correction. The electrons' responses are plain r²SCAN's. The spectrum is of independent electrons on a finer mesh, with the empty bands raised by HSE06's shift. Tauc's line is fitted where α is 30,000 to 200,000 per cm, and no gap is given where it ends well below the cells' lowest transitions. The index is at 633 nm, from ε∞ in a finite field, with that spectrum's dispersion.", "check_against_measurements": {"summary": "Against measurements on dense films and bulk glasses of oxides and oxynitrides, this method's mean error, and its root-mean-square error in a change, were: density 1% low and 5% (45 cases); Young's modulus 18% low and 21% (29 cases); index 1% high and 3% (34 cases); dielectric constant κ 3% low and 37% (76 cases); Tauc gap 13% low and 23% (31 cases, and 1 with no value). Over amorphous materials of all sorts, they were 1% high and 2% for 50 bond lengths, and 1% high and 13% for 53 coordination numbers. No formation energy or thermal conductivity was compared.", "properties": {"density": {"bar": "met", "least_change_taken_as_resolved": "12%"}, "Young's modulus": {"bar": "missed, with an error in a change of 21% (23% among films), against a bar of 11% and 64% for predicting no change", "least_change_taken_as_resolved": "26%"}, "refractive index": {"bar": "missed, with an error in a change of 4.1% among films, against a bar of 3.5% and 19% for predicting no change", "least_change_taken_as_resolved": "7%"}, "dielectric constant κ": {"bar": "missed, with an error in a change of 37% (45% among films), against a bar of 15% and 90% for predicting no change", "least_change_taken_as_resolved": "57%"}, "Tauc gap": {"bar": "missed, with an error in a change of 23%, against a bar of 9% and 39% for predicting no change", "least_change_taken_as_resolved": "26%"}, "mean bond length": {"bar": "missed, with an error in a change of 2.7% among films, against a bar of 2% and 22% for predicting no change", "least_change_taken_as_resolved": "4%"}, "mean coordination number": {"bar": "missed, with an error in a change of 13% (15% among films), against a bar of 10% and 69% for predicting no change", "least_change_taken_as_resolved": "17%"}}}, "atoms_in_the_cell": {"Hf": 17, "O": 68, "Si": 2, "Ta": 12}, "density_g_per_cm3": 7.914, "youngs_modulus_gpa": 109.611, "mean_coordination": 5.903, "mean_bond_length_angstrom": 2.027, "formation_energy_ev_per_atom": -3.354, "static_dielectric_constant": 15.681, "refractive_index": 2.02, "tauc_gap_ev": 4.977, "bulk_modulus_gpa": 77.877, "shear_modulus_gpa": 43.31, "electronic_dielectric_constant": 3.945, "hse06_gap_between_levels_at_gamma_ev": 4.784, "failures": [], "structure_from_the_learned_potential": {"cubic_cell_side_angstrom": 11.124, "positions_angstrom": {"Hf": [[9.541, 8.468, 10.959], [0.044, 4.422, 8.088], [6.181, 0.336, 5.734], [3.268, 9.58, 4.664], [5.97, 1.144, 2.227], [1.81, 4.822, 0.03], [6.699, 8.62, 3.085], [2.073, 9.868, 9.728], [11.064, 9.345, 7.403], [7.697, 6.388, 8.283], [8.537, 2.51, 4.827], [6.674, 2.295, 8.149], [9.462, 7.045, 2.683], [3.56, 2.915, 6.999], [7.745, 10.124, 8.931], [2.871, 1.564, 0.713], [4.958, 9.687, 0.269]], "O": [[8.282, 8.265, 1.528], [10.938, 10.148, 2.726], [1.543, 2.3, 2.939], [10.482, 2.621, 8.517], [8.793, 10.339, 10.896], [8.692, 8.331, 4.043], [4.678, 8.357, 3.83], [6.504, 11.08, 7.715], [0.551, 5.416, 6.343], [10.894, 7.791, 1.452], [2.566, 6.403, 1.194], [6.878, 4.428, 8.436], [9.675, 3.87, 5.772], [10.122, 1.324, 4.349], [3.939, 9.072, 9.431], [4.833, 5.364, 2.378], [0.459, 9.265, 10.821], [5.35, 6.757, 8.399], [9.466, 5.476, 7.781], [6.864, 3.971, 4.672], [6.801, 6.645, 3.236], [8.862, 5.522, 3.985], [2.565, 0.7, 9.947], [2.787, 6.367, 4.106], [10.998, 6.632, 4.242], [3.922, 1.549, 2.712], [2.738, 6.669, 6.854], [7.962, 6.624, 6.161], [0.503, 5.271, 9.746], [9.807, 9.22, 8.9], [6.445, 9.486, 10.18], [9.109, 3.169, 10.858], [3.516, 3.59, 0.862], [0.221, 4.614, 1.401], [3.01, 2.568, 5.133], [5.569, 4.87, 10.912], [4.462, 11.12, 4.843], [7.642, 1.209, 1.199], [1.487, 2.782, 10.753], [10.782, 0.808, 10.416], [6.087, 3.35, 1.904], [10.255, 1.805, 1.624], [7.491, 8.479, 7.688], [3.208, 5.338, 9.71], [2.354, 8.646, 2.861], [0.908, 11.049, 8.172], [9.384, 10.163, 6.453], [6.936, 1.21, 4.028], [4.272, 4.656, 7.176], [2.853, 9.477, 0.489], [8.588, 3.309, 2.884], [8.631, 5.43, 1.534], [1.79, 2.97, 7.989], [1.717, 8.508, 8.273], [1.493, 0.214, 1.417], [6.022, 10.246, 2.066], [5.053, 7.957, 1.362], [1.978, 0.191, 4.15], [7.882, 1.194, 9.442], [6.859, 9.567, 5.058], [8.518, 7.105, 9.922], [4.698, 0.648, 0.478], [4.806, 2.88, 8.972], [10.203, 7.739, 6.418], [4.09, 9.021, 6.542], [1.52, 8.733, 5.539], [5.229, 1.88, 6.705], [7.741, 1.862, 6.51]], "Si": [[4.958, 4.279, 1.142], [2.764, 1.636, 3.868]], "Ta": [[3.769, 7.029, 2.459], [0.161, 0.901, 2.964], [1.514, 6.833, 5.344], [3.751, 7.867, 7.892], [9.709, 5.762, 5.691], [9.687, 3.821, 1.355], [1.136, 9.343, 1.557], [8.378, 8.66, 5.947], [7.13, 4.793, 3.101], [4.876, 4.852, 9.031], [8.975, 1.149, 11.031], [0.827, 1.628, 9.2]]}}, "structure_relaxed_by_dft": {"cubic_cell_side_angstrom": 11.004, "positions_angstrom": {"Hf": [[9.479, 8.308, 10.802], [0.035, 4.365, 7.972], [6.143, 0.306, 5.662], [3.29, 9.587, 4.552], [5.769, 1.039, 2.42], [1.717, 4.831, 0.053], [6.709, 8.457, 2.996], [2.083, 9.804, 9.623], [11.0, 9.272, 7.24], [7.595, 6.299, 8.159], [8.508, 2.51, 4.863], [6.509, 2.198, 8.1], [9.411, 6.832, 2.619], [3.469, 2.894, 6.952], [7.719, 9.999, 8.834], [2.775, 1.596, 0.737], [4.943, 9.57, 0.276]], "O": [[8.214, 8.068, 1.494], [10.804, 9.942, 2.718], [1.398, 2.333, 2.826], [10.281, 2.592, 8.426], [8.703, 10.159, 10.825], [8.677, 8.173, 3.956], [4.617, 8.255, 3.792], [6.433, 10.946, 7.649], [0.681, 5.474, 6.333], [10.817, 7.618, 1.384], [2.534, 6.397, 1.172], [6.761, 4.364, 8.313], [9.771, 3.811, 5.799], [10.055, 1.268, 4.398], [3.983, 9.156, 9.292], [4.84, 5.259, 2.358], [0.48, 9.14, 10.675], [5.295, 6.748, 8.3], [9.374, 5.457, 7.673], [6.782, 3.887, 4.726], [6.686, 6.526, 3.363], [8.802, 5.359, 3.95], [2.514, 0.755, 9.861], [2.776, 6.128, 3.999], [10.922, 6.539, 4.155], [3.796, 1.756, 2.673], [2.972, 6.792, 6.583], [7.894, 6.539, 6.044], [0.424, 5.263, 9.645], [9.75, 9.098, 8.771], [6.426, 9.323, 10.066], [8.943, 3.099, 10.765], [3.427, 3.604, 0.807], [0.106, 4.703, 1.454], [2.851, 2.676, 5.088], [5.534, 4.785, 10.768], [4.636, 0.048, 4.329], [7.422, 1.132, 1.25], [1.339, 2.787, 10.7], [10.608, 0.753, 10.323], [5.979, 3.218, 1.909], [10.052, 1.709, 1.639], [7.424, 8.376, 7.573], [3.125, 5.34, 9.617], [2.329, 8.51, 2.905], [0.926, 10.943, 8.064], [9.319, 10.08, 6.349], [7.018, 1.17, 4.046], [4.175, 4.641, 7.07], [2.853, 9.286, 0.485], [8.454, 3.202, 2.909], [8.373, 5.292, 1.538], [1.716, 2.984, 7.937], [1.828, 8.441, 8.14], [1.485, 0.15, 1.434], [5.995, 10.079, 2.034], [5.092, 7.81, 1.345], [1.967, 0.289, 4.131], [7.725, 1.148, 9.396], [6.806, 9.426, 4.963], [8.426, 6.973, 9.8], [4.579, 0.608, 0.574], [4.657, 2.865, 8.863], [10.138, 7.653, 6.312], [4.15, 9.286, 6.424], [1.511, 8.724, 5.461], [5.059, 1.748, 6.608], [7.63, 1.839, 6.495]], "Si": [[4.91, 4.184, 1.108], [2.624, 1.793, 3.799]], "Ta": [[3.773, 6.936, 2.46], [0.116, 0.812, 2.957], [1.572, 6.798, 5.223], [3.824, 7.998, 7.72], [9.663, 5.717, 5.621], [9.525, 3.743, 1.379], [1.141, 9.154, 1.531], [8.314, 8.553, 5.839], [6.963, 4.678, 3.114], [4.781, 4.859, 8.915], [8.774, 1.084, 0.013], [0.731, 1.617, 9.139]]}}, "run_times": ["melt and quench on the learned potential PET-MAD-S 1.6 (with VASP's single points, to correct its pressure), 6 runs (99 atoms): 5,864 to 8,347 s each on 4 vCPUs (AMD EPYC).", "r²SCAN+rVV10 relaxation in VASP, 6 runs (99 atoms): 377 to 1,571 s each on 16 vCPUs (AMD EPYC, Intel Xeon).", "r²SCAN response to a field in VASP, 4 runs (99 atoms): 1,321 to 2,282 s each on 16 vCPUs (AMD EPYC, Intel Xeon).", "r²SCAN+rVV10 force constants in VASP, 4 runs (99 atoms): 435 to 978 s each on 16 vCPUs (AMD EPYC, Intel Xeon).", "r²SCAN+rVV10 elastic constants in VASP, 6 runs (99 atoms): 619 to 1,515 s each on 16 vCPUs (AMD EPYC, Intel Xeon).", "HSE06 levels in VASP, 4 runs (99 atoms): 188 to 252 s each on 16 vCPUs (AMD EPYC, Intel Xeon).", "r²SCAN optical spectrum in VASP, 4 runs (99 atoms): 729 to 1,158 s each on 16 vCPUs (AMD EPYC)."]}